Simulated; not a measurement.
{"formula": "CuRuO4", "space_group": "I4_1/a", "property": "Bader charges", "method": {"name": "r²SCAN+U+rVV10 (U = 3 eV on Cu), with Bader's analysis of the density", "program": "our DFT code", "known_error": "In our tests on over 100 crystals, our DFT code's and VASP's mean charges of an element differed by 0.01 e in the median, and by about 0.3 e at most, in perchlorates, where our DFT code's match a calculation with all the electrons."}, "notes": ["A Bader charge is not an oxidation state: in a salt it's usually smaller, and in an alloy it also counts how the atoms share the space.", "Our own script averages the atoms' charges, and gives any maximum of the density on a bond between two like atoms of a non-metal or metalloid to those atoms.", "Electrons between the atoms, as in an electride, count as an atom's unless the density has a maximum there."], "caution": "The crystal's structure or ground state is in some doubt; see the notes after the results.", "structure": {"origin_choice": 2, "cell": {"a": 4.69, "c": 12.42}, "sites": [["Cu", "4a", 0, 0.25, 0.125], ["Ru", "4b", 0, 0.25, 0.625], ["O", "16f", 0.2067, -0.0003, 0.6946]], "relaxed_in": "r²SCAN+U+rVV10 (U = 3 eV on Cu)", "starting_structure": "a calculated one from the Alexandria database"}, "values": {"mean_charges_e": {"Cu": 1.04, "Ru": 2.21, "O": -0.81}, "mean_basin_volumes_Å3": {"Cu": 10.2, "Ru": 10.5, "O": 11.9}}, "ground_state": {"method": "r²SCAN+U+rVV10", "program": "our DFT code", "energy_above_hull_meV_per_atom": 153, "magnetic_order": "none"}, "notes_on_the_results": {"notes": ["The remaining notes are on the crystal's structure and ground state.", "The crystal's relaxation moved far from the starting structure.", "Another structure of this formula, one from Alexandria in space group Pnc2, lies 102 meV per atom below the crystal.", "The crystal comes out as a metal with its U, which suits insulators: a U favours moments, and an order of charges or orbitals that would open a gap can be missed."]}, "run_times": {"this_property": ["Our DFT code, r²SCAN+U+rVV10 single point with Bader charges (12 atoms, 864 k-points): 18 s on 16 vCPUs (AMD EPYC)."]}}